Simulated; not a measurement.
{"formula": "Hg7InS6Cl5", "space_group": "P-1", "property": "relaxed structure and ground state", "method": {"name": "LDA", "program": "dft", "in_general": "The crystal is relaxed with density functional theory in a plane-wave PAW code, using LDA, the local density approximation, with spin. DFT starts from a learned potential's guess (PET-MAD or PET-OMat) where that lies near the starting structure, and from the starting structure too where the guess goes far. A few collinear magnetic orders are tried wherever a moment survives, and the relaxation keeps the starting symmetry unless such an order lowers it. All this is at 0 K, for perfectly ordered crystals, without zero-point energy, spin–orbit coupling, a Hubbard U or long-range dispersion forces.", "caveats": ["Its PAW files were made for PBE, and in tests two programs' LDA formation energies typically differed by 0.01 eV per atom, and by 0.02 in oxides."]}, "values": {"volume_Å3_per_atom": 23.68, "density_g_per_cm3": 6.97, "formation_energy_eV_per_atom": -0.536, "band_gap_eV": 1.47, "least_direct_gap_eV": 1.53, "magnetic_order": "none"}, "structure": {"cell": {"a": 7.243, "b": 10.139, "c": 13.481, "alpha": 108.25, "beta": 104.08, "gamma": 94.27}, "sites": [["Hg", "1a", 0, 0, 0], ["Hg", "1h", 0.5, 0.5, 0.5], ["Hg", "2i", 0.0209, 0.3905, 0.6561], ["Hg", "2i", 0.2091, 0.3615, 0.9373], ["Hg", "2i", 0.2956, 0.1262, 0.5592], ["Hg", "2i", 0.3076, 0.7107, 0.9387], ["Hg", "2i", 0.3684, 0.9589, 0.2317], ["Hg", "2i", 0.3719, 0.4605, 0.2264], ["In", "2i", 0.1192, 0.8631, 0.6763], ["S", "2i", 0.0388, 0.4996, 0.8471], ["S", "2i", 0.1344, 0.293, 0.501], ["S", "2i", 0.1289, 0.831, 0.0684], ["S", "2i", 0.3607, 0.6273, 0.3918], ["S", "2i", 0.3654, 0.2673, 0.0703], ["S", "2i", 0.3996, 0.9294, 0.5991], ["Cl", "2i", 0.026, 0.9183, 0.331], ["Cl", "2i", 0.139, 0.2022, 0.2437], ["Cl", "2i", 0.2664, 0.6429, 0.6693], ["Cl", "2i", 0.3248, 0.9718, 0.8682], ["Cl", "2i", 0.473, 0.3097, 0.8216]], "relaxed_in": "LDA", "starting_structure": "a measured one from the Crystallography Open Database", "before_relaxation": {"space_group": "P-1", "cell": {"a": 7.374, "b": 10.452, "c": 13.752, "alpha": 109.41, "beta": 105.26, "gamma": 93.75}, "sites": [["Hg", "1a", 0, 0, 0], ["Hg", "1h", 0.5, 0.5, 0.5], ["Hg", "2i", 0.0148, 0.3855, 0.6596], ["Hg", "2i", 0.2109, 0.3607, 0.9411], ["Hg", "2i", 0.2867, 0.1203, 0.5649], ["Hg", "2i", 0.3077, 0.7033, 0.9374], ["Hg", "2i", 0.3717, 0.9579, 0.2282], ["Hg", "2i", 0.3756, 0.4559, 0.2281], ["In", "2i", 0.1152, 0.8596, 0.675], ["S", "2i", 0.0421, 0.4943, 0.851], ["S", "2i", 0.1317, 0.2855, 0.5098], ["S", "2i", 0.1322, 0.8337, 0.0635], ["S", "2i", 0.3645, 0.6214, 0.3912], ["S", "2i", 0.3704, 0.2683, 0.071], ["S", "2i", 0.3945, 0.9292, 0.6024], ["Cl", "2i", 0.0248, 0.9227, 0.3256], ["Cl", "2i", 0.1414, 0.2077, 0.2518], ["Cl", "2i", 0.2512, 0.6418, 0.6649], ["Cl", "2i", 0.3202, 0.9719, 0.8652], ["Cl", "2i", 0.4873, 0.3219, 0.8307]]}}, "measured": ["Measured at an unlisted temperature: a = 7.374 Å, b = 10.452 Å, c = 13.752 Å, α = 109.41°, β = 105.26° and γ = 93.75° (Liu et al., Inorganic Chemistry, 2012; COD 4328966). The relaxed volume is 5.4% smaller. In the measured cell, the relaxed fractional coordinates put every atom within 0.17 Å of its measured place."], "notes_on_the_results": {"notes": ["Relaxed Hg₇InS₆Cl₅: space group P-1, 38 atoms in the primitive cell, 23.68 Å³ per atom, 6.97 g/cm³", "Neighbours: Hg1 has 2 S at 2.34 Å (180° apart) and 2 Cl at 3.14 Å [HgS₂Cl₂, flat, with angles of 85, 95 and 180°; 2 more Cl at 3.25 Å]. Hg2 has 4 S (2 at 2.34 and 2 at 3.26 Å, the nearest two 180° apart) and 2 Cl at 3.22 Å. Hg3 has 3 S (1 at 2.38, 1 at 2.43 and 1 at 2.66 Å) and 2 Cl at 2.94 and 3.19 Å [1 more Cl at 3.79 Å]. Hg4 has 3 S (1 at 2.36, 1 at 2.38 and 1 at 2.99 Å, the nearest two 164° apart) and 1 Cl at 2.73 Å [HgS₃Cl, with angles of 81 to 164°]. Hg5 has 3 S (2 at 2.35 and 1 at 3.18 Å, the nearest two 169° apart) and 2 Cl at 3.12 and 3.18 Å [1 more Cl at 3.31 Å]. Hg6 has 3 S (1 at 2.40, 1 at 2.49 and 1 at 2.54 Å) and 1 Cl at 3.08 Å [HgS₃Cl, with angles of 80 to 136°; 2 more Cl at 3.31 to 3.41 Å]. Hg7 has 2 S at 2.35 and 2.36 Å (175° apart) and 4 Cl at 2.98 to 3.15 Å. Hg8 has 3 S (1 at 2.36, 1 at 2.37 and 1 at 3.00 Å, the nearest two 171° apart) and 3 Cl (1 at 2.83, 1 at 3.08 and 1 at 3.11 Å). In has 4 Cl at 2.49 to 2.54 Å and 2 S at 2.58 and 2.63 Å [InCl₄S₂ octahedron, angles 81 to 101°]. S1 has 4 Hg (3 at 2.36 to 2.54 and 1 at 3.00 Å). S2 has 3 Hg (1 at 2.35, 1 at 2.38 and 1 at 3.26 Å) and 1 In at 2.58 Å. S3 has 4 Hg (3 at 2.34 to 2.49 and 1 at 2.99 Å). S4 has 4 Hg (2 at 2.34 to 2.36, 1 at 2.66 and 1 at 3.18 Å, the nearest two 95° apart). S5 has 3 Hg (1 at 2.37, 1 at 2.38 and 1 at 2.40 Å). S6 has 2 Hg at 2.35 Å (101° apart) and 1 In at 2.63 Å. Cl1 has 1 In at 2.54 Å and 4 Hg at 3.12 to 3.19 Å. Cl2 and Cl3 have 1 In at 2.52 to 2.53 Å and 3 Hg at 2.94 to 3.22 Å. Cl4 has 1 In at 2.49 Å and 2 Hg at 3.01 and 3.08 Å. Cl5 has 3 Hg (1 at 2.73, 1 at 2.83 and 1 at 2.98 Å). The shortest Hg–Hg distance is 3.46 Å and Hg–In 3.73 Å.", "Formation energy: −0.536 eV per atom, from solid Hg (space group R-3m), tetragonal In (space group I4/mmm), orthorhombic S₈ (space group Fddd) and Cl₂ molecules.", "Magnetism: no moments survive from a start with parallel spins.", "Band gap (LDA): 1.47 eV, indirect, from the zone-boundary point k = (0, 0.5, −0.5) to Γ. The least direct gap is 1.53 eV, at Γ. Here k is in the reciprocal axes of the conventional cell."]}, "run_times": {"this_calculation": ["The learned potential PET-MAD, first guess at the structure, which DFT may not use (38 atoms): 15 s on 4 vCPUs (AMD EPYC).", "LDA single point, 2 runs (38 atoms): 21 s (54 k-points) and 33 s (12 k-points, spin-polarised) on 16 vCPUs.", "LDA relaxation (38 atoms, 12 k-points, 10 steps): 86 s on 16 vCPUs (Intel Xeon).", "LDA single point with band energies, 2 runs (38 atoms, 12 k-points): 20 s (bands at 29 k-points) and 40 s (bands at 74 k-points) on 16 vCPUs (AMD EPYC).", "Together these used 54 vCPU-minutes."]}}